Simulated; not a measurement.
{"formula": "Li3AgPu2S6", "space_group": "C2/m", "property": "effective masses", "method": {"name": "r²SCAN without spin–orbit coupling or phonons, as the bare bands' conductivity masses, averaged over each edge's carriers at 300 K", "program": "The DFT code and BoltzTraP2 26.3.1", "known_error": "We have no test on magnets or on bands as narrow as its electrons', whose masses depend strongly on the functional, and whose real carriers often hop as small polarons."}, "notes": ["A carrier's mass is the harmonic mean over directions.", "The distance to the next band is the least at one k-point, among the states within 0.1 eV of the edge.", "A density-of-states mass is that of one band with both spins which would hold as many carriers.", "The moments are held in their order, which a real crystal may have lost at 300 K. Another order, even of nearly the same energy, can halve or double a heavy mass.", "In reality an actinide's 5f bands are much changed by spin–orbit coupling and by correlation, which are left out, so the figures for any edge that is made of them are only a rough guide.", "Coordinates of k are in the reciprocal axes of the conventional cell.", "The remaining notes are on the crystal's structure and ground state.", "A partly filled 5f shell has several states in r²SCAN, and a calculation can end in one that is up to 0.1 eV per atom above the lowest, with another gap and another ranking of the magnetic orders.", "r²SCAN puts the filled 5f levels of plutonium too high and the empty ones too low, so the real gap may be much wider than r²SCAN's.", "r²SCAN can choose the wrong magnetic order, or give one to a crystal that really has none."], "caution": "Some of these results are doubtful; see the notes after them.", "structure": {"cell": {"a": 6.694, "b": 11.711, "c": 6.558, "beta": 110.42}, "sites": [["Li", "2a", 0, 0, 0], ["Li", "4g", 0, 0.3371, 0], ["Ag", "2d", 0, 0.5, 0.5], ["Pu", "4h", 0, 0.166, 0.5], ["S", "4i", 0.2362, 0, 0.7583], ["S", "8j", 0.2436, 0.1736, 0.2506]], "relaxed_in": "r²SCAN", "starting_structure": "a calculated one from the Alexandria database"}, "values": {"electron_mass_mₑ": 7.6, "electron_masses_by_direction_mₑ": {"at 14° from [10−1]": 4.1, "along b": 11, "at 15° from [101]": 16}, "electron_density_of_states_mass_mₑ": 8.7, "effective_density_of_conduction_states_at_300_K_per_cm3": 6.5e+20, "conduction_bottom_at": "zone-boundary point k = (0, 1, 0.5)", "distance_to_the_next_conduction_band_of_its_spin_eV": 0.0, "distance_to_the_conduction_bottom_of_the_other_spin_eV": 1.37, "hole_mass_mₑ": 1.2, "hole_masses_by_direction_mₑ": {"at 12° from [10−1]": 0.85, "along b": 1.0, "at 13° from [101]": 3.5}, "hole_density_of_states_mass_mₑ": 1.3, "effective_density_of_valence_states_at_300_K_per_cm3": 3.8e+19, "valence_top_at": "zone-boundary point k = (0.5, 0.5, −0.5)", "distance_to_the_next_valence_band_of_its_spin_eV": 0.3, "distance_to_the_valence_top_of_the_other_spin_eV": 0.37}, "ground_state": {"method": "r²SCAN", "program": "dft", "energy_above_hull_meV_per_atom": 7, "magnetic_order": "ferromagnetic"}, "notes_on_the_results": {"notes": ["HSE06 puts the conduction bottom near k = (0.18, 0, 0.21), so the electrons' masses may differ from these.", "The gap of these bands, 0.32 eV, is well under HSE06's, 1.04, so their edges may be other states than the real ones, or have other shapes.", "The remaining notes are on the crystal's structure and ground state.", "The ground state's moments on plutonium are the spins alone, without the orbital moments that spin–orbit coupling brings. The real moments on plutonium, and their order, may be quite different, or they may vanish."]}, "run_times": {"this_property": ["r²SCAN single point with band energies, 6 runs (12 atoms, 192 k-points, spin-polarised): from 42 s (bands at 1 k-point) to 1.7 min (bands at 299 k-points) on 16 vCPUs (Intel Xeon), summing to 7.5 min.", "BoltzTraP2, band interpolation and Boltzmann transport (12 atoms, 10 bands, 593 irreducible k-points): 11 s on 4 vCPUs (Intel Xeon).", "Together these used 2.0 vCPU-hours."]}}